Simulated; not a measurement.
{"formula": "Ba8AgZn2", "space_group": "C2/m", "property": "electric field gradients and quadrupole couplings", "method": {"name": "r²SCAN", "program": "dft", "known_error": "These runs use the DFT code's usual PAW data, as the ground state did."}, "notes": ["The gradients are for atoms at rest. Vzz is the tensor's principal value of largest size. A coupling is the size of eQVzz/h, for the isotope's tabulated quadrupole moment Q (Stone, IAEA, INDC(NDS)-0833, 2021). A site's number counts its element's sites in the structure's order.", "The gradients are those of the magnetic state, whose order, uneven filling of the orbitals or slight distortion can give a site a gradient or an asymmetry that the structure's symmetry forbids. Where it makes a site's atoms differ, the largest is given. An NQR line leaves out the hyperfine field of that order, which would split it.", "The remaining notes are on the crystal's structure and ground state.", "r²SCAN can give a metal moments that are too large, or that the real one lacks, and can choose the wrong order."], "caution": "Some of these results are doubtful; see the notes after them.", "values": {"sites": {"Ba1": {"Vzz_1e21_V_per_m2": -6.81, "asymmetry": 0.95, "isotope": "137Ba", "quadrupole_coupling_size_MHz": 38.8, "highest_NQR_line_MHz": 22.2}, "Ba2": {"Vzz_1e21_V_per_m2": -2.09, "asymmetry": 0.85, "isotope": "137Ba", "quadrupole_coupling_size_MHz": 12.0, "highest_NQR_line_MHz": 6.65}, "Ba3": {"Vzz_1e21_V_per_m2": -1.32, "asymmetry": 0.95, "isotope": "137Ba", "quadrupole_coupling_size_MHz": 7.55, "highest_NQR_line_MHz": 4.3}, "Ba4": {"Vzz_1e21_V_per_m2": -2.12, "asymmetry": 0.36, "isotope": "137Ba", "quadrupole_coupling_size_MHz": 12.1, "highest_NQR_line_MHz": 6.18}, "Ag": {"Vzz_1e21_V_per_m2": 2.72, "asymmetry": 0.13}, "Zn": {"Vzz_1e21_V_per_m2": -3.94, "asymmetry": 0.44, "Vzz_axis": "along b", "isotope": "67Zn", "quadrupole_coupling_size_MHz": 11.6, "highest_NQR_line_MHz": 3.36}}}, "structure": {"cell": {"a": 21.391, "b": 5.871, "c": 8.076, "beta": 102.93}, "sites": [["Ba", "4i", 0.0915, 0, 0.4289], ["Ba", "4i", 0.167, 0, 0.9712], ["Ba", "4i", 0.2882, 0, 0.6668], ["Ba", "4i", 0.4577, 0, 0.1974], ["Ag", "2a", 0, 0, 0], ["Zn", "4i", 0.3074, 0, 0.269]], "relaxed_in": "r²SCAN", "starting_structure": "a calculated one from the Alexandria database"}, "ground_state": {"method": "r²SCAN", "program": "dft", "energy_above_hull_meV_per_atom": null, "magnetic_order": "ferromagnetic", "kind_of_order_is_decided_in_this_method": false}, "notes_on_the_results": {"notes": ["At Ba1, Ba2, Ba3, Ba4 and Ag, a coarser mesh of k-points may change the gradient by up to a quarter, or by 0.04 × 10²¹ V/m² where it is small.", "Where the asymmetry is near 1, Vzz's sign and axis say little.", "The remaining notes are on the crystal's structure and ground state.", "The magnetic order is undecided, since no order with opposed spins was tried.", "We don't give the energy above the hull, which is in doubt."]}, "run_times": {"this_property": ["r²SCAN single point with electric field gradients (11 atoms, 405 k-points, spin-polarised): 7.1 min on 16 vCPUs (Intel Xeon).", "r²SCAN single point with electric field gradients on a coarser k-mesh as a check (11 atoms, 200 k-points, spin-polarised): 4.1 min on 16 vCPUs (Intel Xeon).", "Together these used 3.0 vCPU-hours."]}}